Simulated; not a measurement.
{"formula": "NaPbAcCl6", "space_group": "P4_2nm", "property": "relaxed structure and formation energy", "method": {"name": "r²SCAN+rVV10", "program": "dft", "known_error": "On compounds with a large volume per atom in our tests, it missed measured formation enthalpies by 0.06 eV per atom and volumes by 1.7% on average."}, "notes": ["A learned potential took the relaxation's first steps, and DFT finished it. No distortion of lower symmetry was looked for, except any that an order of spins or orbitals brings, so the crystal may be unstable against one.", "The values with spin–orbit coupling rest on a further run, with no atom moved. All the others leave it out. In our tests on four compounds of Pb, formation energies lay 0.12 eV per atom below measured enthalpies on average without the coupling, and 0.03 below with it.", "The hull is built from a list of measured and predicted phases of these elements, in the same method. Most of those were relaxed by a learned potential and then loosely by DFT, which in a few left the potential's cell as it was.", "Without spin–orbit coupling, which lowers free atoms of Tl, Pb, Bi and Po, the cohesive energy is too high.", "A label such as Cl1 counts that element's sites, in the structure's order.", "The formation energy is relative to bcc Na, fcc Pb, fcc Ac and Cl₂ molecules.", "Our list of phases has no other structure of this formula, so none was compared.", "Actinium has no stable isotope, so this crystal is radioactive.", "Without spin–orbit coupling, the gap in r²SCAN+rVV10 of a halide of Tl or Pb is typically about 10% too narrow.", "With spin–orbit coupling a gap in r²SCAN+rVV10 is usually too narrow, so it needn't be nearer the real one than the gap without."], "values": {"formation_energy_eV_per_atom": -2.173, "energy_above_hull_meV_per_atom": 109, "cohesive_energy_eV_per_atom": 3.94, "band_gap_eV": 4.91, "gap_is_direct": true, "least_direct_gap_eV": 4.91, "density_g_per_cm3": 3.87, "volume_Å3_per_atom": 31.93, "magnetic_order": "none", "formation_energy_with_spin_orbit_eV_per_atom": -2.135, "band_gap_with_spin_orbit_eV": 4.02, "least_direct_gap_with_spin_orbit_eV": 4.02, "dimensions_of_bonding": 3, "is_polar": true, "nearest_neighbours_Å": {"Na–Cl": 2.79, "Pb–Cl": 2.86, "Ac–Cl": 2.88}, "neighbours": {"Na": "6 Cl at 2.79 Å [NaCl₆ octahedron, angles 81 to 99°]", "Pb": "6 Cl (2 at 2.86 and 4 at 2.89 Å) [PbCl₆ octahedron, angles 77 to 101°]", "Ac": "6 Cl (2 at 2.88 and 4 at 2.89 Å) [AcCl₆ octahedron, angles 78 to 100°]", "Cl1": "1 Na at 2.79 Å, 1 Pb at 2.86 Å and 1 Ac at 2.89 Å", "Cl2": "1 Na at 2.79 Å, 1 Ac at 2.88 Å and 1 Pb at 2.89 Å", "Cl3": "1 Na at 2.79 Å, 1 Ac at 2.89 Å and 1 Pb at 2.89 Å"}, "lowest_mixture_of_other_formulas": [{"formula": "AcCl3", "space_group": "P6_3/m", "share_of_atoms": 0.444, "formation_energy_eV_per_atom": -2.962, "structure_is_from": "the Materials Project"}, {"formula": "PbCl2", "space_group": "Pnma", "share_of_atoms": 0.333, "formation_energy_eV_per_atom": -1.464, "structure_is_from": "the Materials Project"}, {"formula": "NaCl", "space_group": "Fm-3m", "share_of_atoms": 0.222, "formation_energy_eV_per_atom": -2.147, "structure_is_from": "the Materials Project"}], "energy_above_that_mixture_meV_per_atom": 109}, "structure": {"cell": {"a": 6.617, "c": 13.128}, "sites": [["Na", "2a", 0, 0, 0], ["Pb", "2a", 0, 0, 0.3343], ["Ac", "2a", 0, 0, 0.6668], ["Cl", "4c", 0.1939, 0.1939, 0.8381], ["Cl", "4c", 0.1926, 0.1926, 0.1619], ["Cl", "4c", 0.2021, 0.2021, 0.5006]], "relaxed_in": "r²SCAN+rVV10", "before_relaxation": {"source": "a calculated one from the Alexandria database", "space_group": "P4_2nm", "cell": {"a": 6.748, "c": 13.287}, "sites": [["Na", "2a", 0, 0, 0], ["Pb", "2a", 0, 0, 0.333], ["Ac", "2a", 0, 0, 0.6662], ["Cl", "4c", 0.1942, 0.1942, 0.834], ["Cl", "4c", 0.1961, 0.1961, 0.1636], ["Cl", "4c", 0.1974, 0.1974, 0.501]]}}, "notes_on_the_results": {"notes": ["Through its 6 Cl, Na shares edges with 1 Pb and 1 Ac, and corners with 4 Pb and 4 Ac. Through its 6 Cl, Pb shares edges with 1 Na and 1 Ac, and corners with 4 Na and 4 Ac. Through its 6 Cl, Ac shares edges with 1 Na and 1 Pb, and corners with 4 Na and 4 Pb.", "No moments survive from a start with parallel spins.", "The band gap is direct, at a point near k = (0.5, 0.02, 0.5). Here k is in the reciprocal axes of the conventional cell."]}, "run_times": {"relaxation_and_ground_state": ["The learned potential PET-MAD, first guess at the structure, which DFT may not use (18 atoms): 13 s on 4 vCPUs (Intel Xeon).", "r²SCAN+rVV10 single point, 3 runs (18 atoms): from 48 s (18 k-points) to 4.0 min (16 k-points, spin-polarised) on 4 vCPUs (Intel Xeon), summing to 6.7 min.", "r²SCAN+rVV10 relaxation (18 atoms, 16 k-points, 5 steps): 29 s on 16 vCPUs (AMD EPYC).", "r²SCAN+rVV10 single point with band energies, 3 runs (18 atoms, 16 k-points): from 31 s (bands at 30 k-points) to 41 s (bands at 24 k-points) on 16 vCPUs (Intel Xeon), summing to 1.8 min.", "r²SCAN+rVV10 single point with band energies, 2 runs (18 atoms, 16 k-points): 77 s (bands at 5 k-points) and 81 s (bands at 7 k-points) on 4 vCPUs (Intel Xeon).", "r²SCAN+rVV10+SOC single point with band energies, 2 runs (18 atoms, 18 k-points): 88 s (bands at 12 k-points) and 27 min (with a search for the band edges over many further k-points) on 16 vCPUs (Intel Xeon).", "Together these used 8.8 vCPU-hours."]}}